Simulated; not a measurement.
{"formula": "Hf2InC", "space_group": "P6_3/mmc", "property": "relaxed structure and ground state", "method": {"name": "BLYP", "program": "dft", "in_general": "The crystal is relaxed with density functional theory in a plane-wave PAW code, using BLYP, a GGA functional, with spin. DFT starts from a learned potential's guess (PET-MAD or PET-OMat) where that lies near the starting structure, and from the starting structure too where the guess goes far. A few collinear magnetic orders are tried wherever a moment survives, and the relaxation keeps the starting symmetry unless such an order lowers it. All this is at 0 K, for perfectly ordered crystals, without zero-point energy, spin–orbit coupling, a Hubbard U or long-range dispersion forces."}, "structure": {"cell": {"a": 3.374, "c": 14.991}, "sites": [["Hf", "4f", "1/3", "2/3", 0.5817], ["In", "2c", "1/3", "2/3", 0.25], ["C", "2a", 0, 0, 0]], "relaxed_in": "BLYP", "starting_structure": "a calculated one from the Materials Project", "before_relaxation": {"space_group": "P6_3/mmc", "cell": {"a": 3.31, "c": 14.773}, "sites": [["Hf", "4f", "1/3", "2/3", 0.5823], ["In", "2c", "1/3", "2/3", 0.25], ["C", "2a", 0, 0, 0]]}}, "values": {"volume_Å3_per_atom": 18.48, "density_g_per_cm3": 10.87, "formation_energy_eV_per_atom": -0.631, "band_gap_eV": 0.0, "magnetic_order": "none"}, "notes_on_the_results": {"notes": ["Relaxed Hf₂InC: space group P6_3/mmc, 8 atoms in the primitive cell, 18.48 Å³ per atom, 10.87 g/cm³", "Neighbours: Hf has 3 C at 2.30 Å, 9 Hf (3 at 3.13 and 6 at 3.37 Å) and 3 In at 3.19 Å. In has 6 Hf at 3.19 Å and 6 In at 3.37 Å [anticuboctahedron]. C has 6 Hf at 2.30 Å [CHf₆ octahedron, angles 86 to 94°].", "Formation energy: −0.631 eV per atom, from hcp Hf (space group P6_3/mmc), tetragonal In (space group I4/mmm) and graphite (space group P6_3/mmc).", "Magnetism: no moments. No lower state came from starting with parallel spins.", "Band gap (BLYP): none, so it is a metal. The density of states at the Fermi level, averaged over about 0.1 eV, is 0.26 per eV per atom."]}, "run_times": {"this_calculation": ["BLYP single point, 5 runs (8 atoms): from 4 s (363 k-points, light settings) to 13 s (363 k-points, spin-polarised, light settings) on 4 vCPUs, summing to 43 s.", "BLYP relaxation (8 atoms, 363 k-points, 6 steps): 10 s on 4 vCPUs (AMD EPYC).", "BLYP single point with band energies (8 atoms, 432 k-points, bands at 144 k-points): 27 s on 4 vCPUs (Intel Xeon).", "Together these used 5.3 vCPU-minutes."]}}